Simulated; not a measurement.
{"formula": "HfZr2RhAu2Al3", "space_group": "Amm2", "property": "electric field gradients and quadrupole couplings", "method": {"name": "r²SCAN", "program": "dft", "known_error": "These runs use's own PAW data, which differ from the ground state's."}, "notes": ["The gradients are for atoms at rest. Vzz is the tensor's principal value of largest size. A coupling is the size of eQVzz/h, for the isotope's tabulated quadrupole moment Q (Stone, IAEA, INDC(NDS)-0833, 2021). A site's number counts its element's sites in the structure's order.", "Spin–orbit coupling is left out, which can move the gradients at and beside Hf and Au. In our tests it moved some heavy elements' by next to nothing, and Bi's in Bi₂Se₃ by over half."], "caution": "Some of these results are doubtful; see the notes after them.", "structure": {"cell": {"a": 4.115, "b": 11.615, "c": 6.759}, "sites": [["Hf", "2a", 0, 0, 0], ["Zr", "4d", 0, 0.205, 0.3875], ["Rh", "2a", 0, 0, 0.5973], ["Au", "4e", 0.5, 0.1648, 0.0915], ["Al", "2b", 0.5, 0, 0.3541], ["Al", "4e", 0.5, 0.1204, 0.7119]], "relaxed_in": "r²SCAN", "starting_structure": "a calculated one from the Open Quantum Materials Database"}, "values": {"sites": {"Hf": {"Vzz_1e21_V_per_m2": -12.7, "asymmetry": 0.56, "isotope": "177Hf", "quadrupole_coupling_size_MHz": 1037, "highest_NQR_line_MHz": 215}, "Zr": {"Vzz_1e21_V_per_m2": -5.34, "asymmetry": 0.7, "isotope": "91Zr", "quadrupole_coupling_size_MHz": 22.7, "highest_NQR_line_MHz": 6.32}, "Rh": {"Vzz_1e21_V_per_m2": -5.96, "asymmetry": 0.05}, "Au": {"Vzz_1e21_V_per_m2": -11.9, "asymmetry": 0.24, "Vzz_axis": "along a", "isotope": "197Au", "quadrupole_coupling_size_MHz": 157, "highest_NQR_line_MHz": 79.2}, "Al1": {"Vzz_1e21_V_per_m2": -1.07, "asymmetry": 0.65, "isotope": "27Al", "quadrupole_coupling_size_MHz": 3.79, "highest_NQR_line_MHz": 1.06}, "Al2": {"Vzz_1e21_V_per_m2": -1.36, "asymmetry": 0.25, "isotope": "27Al", "quadrupole_coupling_size_MHz": 4.82, "highest_NQR_line_MHz": 1.43}}}, "ground_state": {"method": "r²SCAN", "program": "dft", "energy_above_hull_meV_per_atom": 0, "magnetic_order": "none"}, "notes_on_the_results": {"notes": ["By Löwdin's projections in the DFT code, Au's d orbitals hold 9.44 electrons, and dxy + dx²−y² − (dxz + dyz)/2 − dz² is +0.01, with z along the axis of Vzz. These counts move charge from anions to cations, so they compare only between sites with like neighbours, and to about 0.03 electron. A positive imbalance makes Vzz more positive, but uneven p orbitals, which aren't counted, often outweigh it.", "The gradient at Au is less sure than the known error says. Those of linear gold(I) were 11 to 38% too small, and those of square-planar gold(III) up to 1.9 mm/s off, most of all where the measured one is near zero.", "At Hf, Zr, Rh, Al1 and Al2, a coarser mesh of k-points may change the gradient by up to a quarter, or by 0.04 × 10²¹ V/m² where it is small."]}, "run_times": {"this_property": ["r²SCAN single point with electric field gradients (9 atoms, 2,448 k-points): 4.6 min on 4 vCPUs (Intel Xeon).", "r²SCAN single point with electric field gradients on a coarser k-mesh as a check (9 atoms, 1,152 k-points): 63 s on 4 vCPUs (Intel Xeon).", "r²SCAN single point (9 atoms, 540 k-points): 51 s on 4 vCPUs (AMD EPYC).", "Together these used 26 vCPU-minutes."]}}